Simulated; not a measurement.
{"formula": "MgPt2Cu", "space_group": "Cmmm", "property": "plasma frequency and Fermi velocity", "method": {"name": "r²SCAN", "program": "The DFT code and BoltzTraP2 26.3.1", "known_error": "In our tests on 28 metals, its plasma frequencies missed the measured ones by 13% in the median and were mostly too high, most of all in the magnets Fe and FeSn, at 1.7 and 2.6 times the measured."}, "notes": ["BoltzTraP2 interpolated the bands from 553 irreducible k-points. The sums over the Fermi surface are at 300 K, without spin–orbit coupling. The plasma frequency is Drude's, unscreened. All electrons are taken to have one mean free path λ, which isn't calculated. Correlations that make electrons heavier are left out."], "structure": {"cell": {"a": 5.669, "b": 7.015, "c": 2.883}, "sites": [["Mg", "2a", 0, 0, 0], ["Pt", "4f", 0.25, 0.25, 0.5], ["Cu", "2b", 0.5, 0, 0]], "relaxed_in": "r²SCAN", "starting_structure": "a calculated one from the Alexandria database"}, "values": {"plasma_frequency_eV": 6.45, "rms_fermi_velocity_1e5_m_per_s": 8.14, "resistivity_times_mean_free_path_1e-16_ohm_m2": 9.96, "lowest_plasma_frequency_eV": 5.76, "highest_plasma_frequency_eV": 6.93, "resistivity_times_mean_free_path_along_best_axis_1e-16_ohm_m2": 8.91, "resistivity_times_mean_free_path_along_worst_axis_1e-16_ohm_m2": 11.9}, "ground_state": {"method": "r²SCAN", "program": "dft", "energy_above_hull_meV_per_atom": 33, "magnetic_order": "none"}, "notes_on_the_results": {"notes": ["The plasma frequency is 6.93 eV along b, 6.62 along c and 5.76 along a, with a root mean square of 6.45. On their own k-mesh, these sums have 0.34 states per eV and atom at the Fermi level.", "The resistivity times λ is 8.91 × 10⁻¹⁶ Ω m² along c, 9.49 along b and 11.9 along a, with a harmonic mean of 9.96.", "The remaining notes are on the crystal's structure and ground state.", "The crystal lies 33 meV per atom above another structure of this formula, one from OQMD in space group P4/mmm."]}, "run_times": {"this_property": ["r²SCAN single point with band energies, 3 runs (4 atoms, 792 k-points): from 9 s (bands at 217 k-points) to 40 s (bands at 320 k-points) on 4 vCPUs, summing to 59 s.", "BoltzTraP2, band interpolation and Boltzmann transport, 2 runs (4 atoms): 11 s (5 bands, 217 irreducible k-points) and 11 s (6 bands, 553 irreducible k-points) on 4 vCPUs (Intel Xeon).", "Together these used 5.4 vCPU-minutes."]}}